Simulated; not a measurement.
{"material": "PdSi", "structure_type": "MnP type", "space_group": "Pnma (62)", "method": "Plane-wave PAW DFT, on a perfect, fully ordered crystal. r²SCAN, PBEsol and RPBE each relaxed it at 0 K within its space group, and searched its primitive cell for a lower electronic or magnetic state. Each keeps its own lattice. The main method is r²SCAN, whose lattice and moments any further method takes, with no such search. Spin–orbit coupling is left out unless it's named. Each film or square line is a flawless single crystal at 295 K, with the bulk's bands, and with walls that are assumed to scatter every electron diffusely. Grain boundaries, liners, surface states and confinement are left out, so the narrowest widths only show that model's limit. It's solved in the relaxation-time approximation, in which each state takes the transport time of the nearest patch of the Fermi surface in the bulk's full Boltzmann solution for scattering by phonons. A mean is over 192 evenly spread orientations, as for long grains in series.", "lab_check": "This model passed its lab check on elemental metals' films. With diffuse faces the main method differed from 16 measured rises in resistivity of thin single-crystal films, of 6 elemental metals and nearly all from one laboratory, by 39% on average (12 too low), where our limit for passing is 50%, and gave about half of the one magnet's. It differed from 12 less certain values by a factor of 1.5 on average. An earlier study of this model missed a stricter limit on more films. Lines are unchecked. No compound has a firm check.", "conventional_cell_by_method": {"r²SCAN": {"a_A": 5.5839, "b_A": 3.4474, "c_A": 6.1344}, "PBEsol": {"a_A": 5.5593, "b_A": 3.436, "c_A": 6.0857}, "RPBE": {"a_A": 5.6773, "b_A": 3.4586, "c_A": 6.2463}}, "primitive_cell_in_r²SCAN": {"vectors_A": [[5.5839, 0.0, 0.0], [0.0, 3.4474, 0.0], [0.0, 0.0, 6.1344]], "fractional_sites": [["Si", 0.1759, 0.25, 0.5721], ["Si", 0.8241, 0.75, 0.4279], ["Si", 0.6759, 0.25, 0.9279], ["Si", 0.3241, 0.75, 0.0721], ["Pd", 0.003, 0.25, 0.1911], ["Pd", 0.997, 0.75, 0.8089], ["Pd", 0.503, 0.25, 0.3089], ["Pd", 0.497, 0.75, 0.6911]]}, "largest_difference_from_a_fuller_solution_on_the_Cartesian_axes_at_5_to_20_nm_percent": {"r²SCAN": 1.8, "PBEsol": 1.9, "RPBE": 1.6, "r²SCAN with spin–orbit coupling": 1.8}, "widths_nm": [2, 3, 4, 5, 7, 10, 15, 20, 30, 50], "mean_resistivity_uohm_cm": {"r²SCAN": {"bulk": 15.2, "film": [47.1, 37.4, 32.2, 29.0, 25.2, 22.2, 19.8, 18.5, 17.4, 16.5], "line": [85.9, 62.5, 50.7, 43.5, 35.3, 29.1, 24.2, 21.8, 19.5, 17.7]}, "PBEsol": {"bulk": 14.5, "film": [46.0, 36.4, 31.3, 28.1, 24.3, 21.4, 19.0, 17.8, 16.6, 15.7], "line": [84.6, 61.4, 49.7, 42.6, 34.4, 28.2, 23.4, 21.0, 18.7, 16.9]}, "RPBE": {"bulk": 17.4, "film": [50.4, 40.3, 34.9, 31.5, 27.6, 24.5, 22.0, 20.8, 19.6, 18.6], "line": [89.6, 65.7, 53.6, 46.2, 37.8, 31.4, 26.5, 24.1, 21.7, 19.9]}, "r²SCAN with spin–orbit coupling": {"bulk": 15.5, "film": [47.7, 37.9, 32.7, 29.4, 25.5, 22.5, 20.1, 18.8, 17.6, 16.7], "line": [86.9, 63.3, 51.3, 44.1, 35.7, 29.5, 24.6, 22.1, 19.8, 17.9]}}, "least_and_most_of_the_orientations_tried_in_r²SCAN_uohm_cm": {"film": {"5 nm": [17.4, 35.5], "10 nm": [14.9, 25.8], "20 nm": [13.5, 21.1]}, "line": {"5 nm": [24.6, 49.9], "10 nm": [18.6, 32.9], "20 nm": [15.4, 24.5]}}, "by_top_face_in_r²SCAN_uohm_cm": {"(001), with the current along [010]": {"film": {"5 nm": 31.0, "10 nm": 24.1, "20 nm": 20.4}, "line": {"5 nm": 48.1, "10 nm": 32.4, "20 nm": 24.4}}, "(001), with the current at right angles to [010]": {"film": {"5 nm": 17.4, "10 nm": 14.9, "20 nm": 13.5}, "line": {"5 nm": 24.6, "10 nm": 18.6, "20 nm": 15.4}}, "(100), with the current along [010]": {"film": {"5 nm": 34.4, "10 nm": 25.7, "20 nm": 21.1}, "line": {"5 nm": 48.2, "10 nm": 32.5, "20 nm": 24.4}}, "(100), with the current at right angles to [010]": {"film": {"5 nm": 26.3, "10 nm": 21.8, "20 nm": 19.3}, "line": {"5 nm": 35.8, "10 nm": 26.9, "20 nm": 21.9}}, "(010), with the current along [100]": {"film": {"5 nm": 20.4, "10 nm": 16.4, "20 nm": 14.2}, "line": {"5 nm": 24.6, "10 nm": 18.6, "20 nm": 15.4}}, "(010), with the current at right angles to [100]": {"film": {"5 nm": 27.9, "10 nm": 22.8, "20 nm": 19.7}, "line": {"5 nm": 35.8, "10 nm": 26.9, "20 nm": 21.9}}, "(110), with the current along [001]": {"film": {"5 nm": 27.1, "10 nm": 22.3, "20 nm": 19.5}, "line": {"5 nm": 36.0, "10 nm": 27.0, "20 nm": 21.9}}, "(110), with the current at right angles to [001]": {"film": {"5 nm": 26.3, "10 nm": 19.7, "20 nm": 16.3}, "line": {"5 nm": 35.6, "10 nm": 24.0, "20 nm": 18.4}}, "(101), with the current along [010]": {"film": {"5 nm": 31.6, "10 nm": 24.5, "20 nm": 20.6}, "line": {"5 nm": 47.9, "10 nm": 32.2, "20 nm": 24.2}}, "(101), with the current at right angles to [010]": {"film": {"5 nm": 31.4, "10 nm": 23.3, "20 nm": 18.8}, "line": {"5 nm": 47.2, "10 nm": 30.3, "20 nm": 21.8}}, "(011), with the current along [100]": {"film": {"5 nm": 19.6, "10 nm": 16.0, "20 nm": 14.0}, "line": {"5 nm": 24.7, "10 nm": 18.6, "20 nm": 15.4}}, "(011), with the current at right angles to [100]": {"film": {"5 nm": 35.5, "10 nm": 25.8, "20 nm": 21.0}, "line": {"5 nm": 49.6, "10 nm": 32.4, "20 nm": 24.0}}, "(111), with the current along [1-10]": {"film": {"5 nm": 26.0, "10 nm": 19.5, "20 nm": 16.2}, "line": {"5 nm": 35.9, "10 nm": 24.2, "20 nm": 18.5}}, "(111), with the current at right angles to [1-10]": {"film": {"5 nm": 35.0, "10 nm": 25.5, "20 nm": 20.7}, "line": {"5 nm": 48.4, "10 nm": 31.7, "20 nm": 23.5}}}, "mean_resistivity_of_a_10_nm_line": {"range_across_methods_as_percent_of_their_mean": 11.0, "over_copper's_in_the_same_functional": {"r²SCAN": 3.58, "PBEsol": 3.52, "RPBE": 3.62, "r²SCAN with spin–orbit coupling": 3.63}}, "mean_resistivity_of_a_5_nm_line": {"range_across_methods_as_percent_of_their_mean": 8.2, "over_copper's_in_the_same_functional": {"r²SCAN": 3.0, "PBEsol": 2.97, "RPBE": 3.0, "r²SCAN with spin–orbit coupling": 3.04}}, "run_times": ["r²SCAN relaxation of the crystal, with a search for lower electronic states, in the DFT code (8 atoms): 118 s on 16 vCPUs (AMD EPYC).", "PBEsol relaxation of the crystal, with a search for lower electronic states, in the DFT code (8 atoms): 62 s on 32 vCPUs (AMD EPYC).", "RPBE relaxation of the crystal, with a search for lower electronic states, in the DFT code (8 atoms): 80 s on 32 vCPUs (AMD EPYC).", "r²SCAN phonons and phonon-limited resistivity, in the DFT code (8 atoms): 1,273 s on 32 vCPUs (AMD EPYC).", "PBEsol phonons and phonon-limited resistivity, in the DFT code (8 atoms): 574 s on 32 vCPUs (AMD EPYC).", "RPBE phonons and phonon-limited resistivity, in the DFT code (8 atoms): 806 s on 32 vCPUs (AMD EPYC).", "r²SCAN with spin–orbit coupling phonons and phonon-limited resistivity, in the DFT code (8 atoms): 11,488 s on 32 vCPUs (AMD EPYC)."]}